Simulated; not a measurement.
{"formula": "Li2IrCuH6", "space_group": "P-3m1", "property": "electric field gradients and quadrupole couplings", "method": {"name": "r²SCAN", "program": "dft", "known_error": "These runs use's own PAW data, which differ from the ground state's."}, "notes": ["The gradients are for atoms at rest. Vzz is the tensor's principal value of largest size. A coupling is the size of eQVzz/h, for the isotope's tabulated quadrupole moment Q (Stone, IAEA, INDC(NDS)-0833, 2021).", "Spin–orbit coupling is left out, which can move the gradients at and beside Ir. In our tests it moved some heavy elements' by next to nothing, and Bi's in Bi₂Se₃ by over half.", "Our tests had no ²H.", "The remaining notes are on the crystal's structure and ground state.", "The gap in r²SCAN is typically 20 to 30% too narrow, by our tests.", "With spin–orbit coupling a gap in r²SCAN is usually too narrow, so it needn't be nearer the real one than the gap without."], "values": {"sites": {"Li": {"Vzz_1e21_V_per_m2": 0.154, "asymmetry": 0.0, "isotope": "7Li", "quadrupole_coupling_size_MHz": 0.149, "highest_NQR_line_MHz": 0.074}, "Ir": {"Vzz_1e21_V_per_m2": 7.48, "asymmetry": 0.0, "Vzz_axis": "along c", "isotope": "191Ir", "quadrupole_coupling_size_MHz": 148, "highest_NQR_line_MHz": 73.8}, "Cu": {"Vzz_1e21_V_per_m2": -10.5, "asymmetry": 0.0, "isotope": "63Cu", "quadrupole_coupling_size_MHz": 55.9, "highest_NQR_line_MHz": 27.9}, "H": {"Vzz_1e21_V_per_m2": 1.08, "asymmetry": 0.21, "isotope": "2H", "quadrupole_coupling_size_MHz": 0.075, "highest_NQR_line_MHz": 0.06}}}, "structure": {"cell": {"a": 4.747, "c": 4.967}, "sites": [["Li", "2d", "1/3", "2/3", 0.1105], ["Ir", "1a", 0, 0, 0], ["Cu", "1b", 0, 0, 0.5], ["H", "6i", 0.1608, 0.8392, 0.7934]], "relaxed_in": "r²SCAN", "starting_structure": "a calculated one from the Alexandria database"}, "ground_state": {"method": "r²SCAN", "program": "dft", "energy_above_hull_meV_per_atom": 39, "magnetic_order": "none"}, "notes_on_the_results": {"notes": ["By Löwdin's projections in the DFT code, Ir's d orbitals hold 8.18 electrons, and dxy + dx²−y² − (dxz + dyz)/2 − dz² is +0.18, with z along the axis of Vzz. These counts move charge from anions to cations, so they compare only between sites with like neighbours, and to about 0.03 electron. A positive imbalance makes Vzz more positive, but uneven p orbitals, which aren't counted, often outweigh it.", "The gradient at Ir is less sure than the known error says."]}, "run_times": {"this_property": ["r²SCAN single point with electric field gradients (10 atoms, 486 k-points): 10 s on 4 vCPUs (Intel Xeon).", "r²SCAN single point (10 atoms, 486 k-points): 15 s on 4 vCPUs (Intel Xeon).", "Together these used 1.7 vCPU-minutes."]}}